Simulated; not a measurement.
{"formula": "KLiSO4", "space_group": "Pna2_1", "property": "effective masses", "method": {"name": "r²SCAN without spin–orbit coupling or phonons, as the bare bands' conductivity masses, averaged over each edge's carriers at 300 K", "program": "The DFT code and BoltzTraP2 26.3.1", "known_error": "We have no test on bands as narrow as its holes', whose masses depend strongly on the functional, and whose real carriers often hop as small polarons, while in our tests the electrons' masses of 12 semiconductors were 8% off HSE06's."}, "notes": ["A carrier's mass is the harmonic mean over directions.", "The distance to the next band is the least at one k-point, among the states within 0.1 eV of the edge.", "A density-of-states mass gives the effective density of states at 300 K, and can lie under the conductivity mass where a band isn't parabolic.", "The remaining notes are on the crystal's structure and ground state.", "The gap in r²SCAN is typically 20 to 30% too narrow, by our tests."], "caution": "The crystal's structure or ground state is in some doubt; see the notes after the results.", "structure": {"cell": {"a": 8.421, "b": 8.914, "c": 5.204}, "sites": [["K", "4a", 0.0029, 0.2415, 0], ["Li", "4a", 0.1928, 0.5853, -0.0052], ["S", "4a", 0.2076, 0.4206, 0.4951], ["O", "4a", 0.0327, 0.4176, 0.5082], ["O", "4a", 0.2361, 0.7818, 0.8683], ["O", "4a", 0.2603, 0.5524, 0.3432], ["O", "4a", 0.2729, 0.4315, 0.7592]], "relaxed_in": "r²SCAN", "starting_structure": "a calculated one from the Materials Project"}, "values": {"electron_mass_mₑ": 0.61, "electron_masses_by_direction_mₑ": {"along c": 0.6, "along b": 0.61, "along a": 0.64}, "electron_density_of_states_mass_mₑ": 0.61, "effective_density_of_conduction_states_at_300_K_per_cm3": 1.2e+19, "conduction_bottom_at": "Γ", "distance_to_the_next_conduction_band_eV": 1.37, "hole_mass_mₑ": 11, "hole_masses_by_direction_mₑ": {"along a": 8.1, "along c": 12, "along b": 15}, "hole_density_of_states_mass_mₑ": 9.4, "effective_density_of_valence_states_at_300_K_per_cm3": 7.2e+20, "valence_top_at": "Γ", "distance_to_the_next_valence_band_eV": 0.0}, "ground_state": {"method": "r²SCAN", "program": "dft", "energy_above_hull_meV_per_atom": 0, "magnetic_order": "none"}, "notes_on_the_results": {"notes": ["The remaining notes are on the crystal's structure and ground state.", "The crystal's relaxation moved far from the starting structure."]}, "run_times": {"this_property": ["r²SCAN single point with band energies, 5 runs (28 atoms, 24 k-points): from 11 s (bands at 36 k-points) to 87 s (bands at 320 k-points) on 16 vCPUs, summing to 3.5 min.", "BoltzTraP2, band interpolation and Boltzmann transport (28 atoms, 13 bands, 269 irreducible k-points): 4 s on 4 vCPUs (AMD EPYC).", "Together these used 57 vCPU-minutes."]}}